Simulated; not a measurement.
{"formula": "MoGe2", "space_group": "I4/mmm", "property": "Seebeck coefficient against doping and temperature", "of": {"carriers": "holes"}, "method": {"name": "Boltzmann equation at a constant relaxation time, on HSE06's bands with spin–orbit coupling, as our own script fitted them to its levels and r²SCAN's", "program": "The DFT code and BoltzTraP2 26.3.1", "known_error": "In our tests on five undoped semimetals at 300 K, it had the wrong sign in two, and missed the measured coefficients by 8 to 79 μV/K, while it gave another, Fe₂VAl, a false gap of about 1 eV. In later tests with the DFT code on ScAs and WSi₂, whose bands overlap by over 1 eV, it had the right signs, and missed their small coefficients by up to 7 μV/K. Our only test on a doped crystal whose bands overlap by over 0.1 eV in r²SCAN was Cu₃SbSe₄, which is really a semiconductor, and there it missed measured coefficients by up to 370 μV/K."}, "notes": ["Each mass is that of one parabolic band with as many holes and the same conductivity or Seebeck coefficient. Those are of the holes alone, and count the undoped crystal's own among them.", "The values without an axis are for grains of all orientations side by side.", "While one sign of carrier conducts, the coefficient depends on how the relaxation time changes with energy, and not on its length. The second set of values has scattering in proportion to the density of states, which in doped crystals missed measurements by more, nearly always falling short, and sometimes had the wrong sign. Among undoped semimetals it had the measured sign in CoSi, NbP, NbAs, TaAs and ScAs, but on r²SCAN's bands not in Fe₂VAl.", "Doping only moves the Fermi level in the static crystal's bands, which is crude at 10²¹ per cm³. Phonon drag and polarons are left out, and whether the crystal can be so doped or so heated isn't calculated.", "The remaining notes are on the crystal's structure and ground state.", "A real form can lie above another if it is made at high pressure or temperature. DFT can also misrank two forms, as r²SCAN puts rutile above anatase, and hcp Co above bcc."], "caution": "Some of these results are doubtful; see the notes after them.", "values": {"net_doping_per_cm3": [1e+18, 1e+19, 1e+20, 1e+21], "seebeck_coefficient_microvolt_per_K": {"300 K": [2, 2, 3, 5], "600 K": [-4, -4, -1, 17], "900 K": [-15, -15, -10, 28]}, "seebeck_coefficient_with_scattering_by_density_of_states_microvolt_per_K": {"300 K": [12, 12, 9, -13], "600 K": [20, 20, 17, -24], "900 K": [18, 18, 16, -22]}, "seebeck_coefficient_by_axis_microvolt_per_K": {"a": {"300 K": [13, 13, 13, 11], "600 K": [23, 23, 23, 28], "900 K": [29, 29, 31, 46]}, "c": {"300 K": [-16, -16, -15, -18], "600 K": [-46, -46, -42, -27], "900 K": [-81, -81, -77, -38]}}, "conductivity_over_relaxation_time_1e18_per_ohm_m_s": {"300 K": [76, 76, 76, 84], "600 K": [78, 78, 78, 86], "900 K": [83, 83, 82, 89]}, "conductivity_over_relaxation_time_by_axis_1e18_per_ohm_m_s": {"a": {"300 K": [70, 70, 73, 100], "600 K": [71, 71, 74, 100], "900 K": [74, 74, 76, 100]}, "c": {"300 K": [88, 87, 83, 47], "600 K": [91, 91, 86, 52], "900 K": [100, 99, 93, 59]}}, "undoped_seebeck_coefficient_microvolt_per_K": {"300 K": 2, "600 K": -4, "900 K": -15}, "undoped_seebeck_coefficient_with_scattering_by_density_of_states_microvolt_per_K": {"300 K": 12, "600 K": 20, "900 K": 18}, "undoped_seebeck_coefficient_by_axis_microvolt_per_K": {"a": {"300 K": 13, "600 K": 23, "900 K": 29}, "c": {"300 K": -16, "600 K": -46, "900 K": -81}}, "undoped_conductivity_over_relaxation_time_1e18_per_ohm_m_s": {"300 K": 76, "600 K": 78, "900 K": 83}, "undoped_conductivity_over_relaxation_time_by_axis_1e18_per_ohm_m_s": {"a": {"300 K": 69, "600 K": 71, "900 K": 74}, "c": {"300 K": 88, "600 K": 91, "900 K": 100}}, "undoped_carriers_of_each_sign_per_cm3": {"300 K": 4.7e+20, "600 K": 5e+20, "900 K": 5.5e+20}, "fermi_level_below_the_valence_band_top_eV": {"300 K": [0.33, 0.34, 0.36, 0.6], "600 K": [0.34, 0.34, 0.36, 0.58], "900 K": [0.35, 0.35, 0.37, 0.56]}, "conductivity_mass_in_electron_masses": {"300 K": [0.33, 0.33, 0.34, 0.43], "600 K": [0.34, 0.34, 0.35, 0.44], "900 K": [0.36, 0.36, 0.37, 0.46]}, "seebeck_mass_in_electron_masses": {"300 K": [0.47, 0.47, 0.46, 0.49], "600 K": [0.48, 0.48, 0.48, 0.65], "900 K": [0.52, 0.52, 0.53, 0.77]}, "highest_power_factor_over_relaxation_time_1e10_W_per_m_K2_s": {"300 K": 0.24, "600 K": 2.5, "900 K": 6.8}, "doping_at_that_power_factor_per_cm3": {"300 K": 1e+21, "600 K": 1e+21, "900 K": 1e+21}, "seebeck_coefficient_at_that_power_factor_microvolt_per_K": {"300 K": 5, "600 K": 17, "900 K": 28}, "overlap_of_these_bands_eV": 0.77}, "structure": {"cell": {"a": 3.319, "c": 8.192}, "sites": [["Mo", "2a", 0, 0, 0], ["Ge", "4e", 0, 0, 0.3384]], "relaxed_in": "r²SCAN", "starting_structure": "a calculated one from the Materials Project"}, "ground_state": {"method": "r²SCAN", "program": "dft", "energy_above_hull_meV_per_atom": 47, "magnetic_order": "none"}, "notes_on_the_results": {"notes": ["The bands are r²SCAN's, corrected by a fit to HSE06's own levels at 68 k-points. Near the edges the fit misses a point that is left out of it by about 5 meV, on average.", "The bands have an overlap of 0.77 eV, against an overlap of 0.81 eV in r²SCAN with spin–orbit coupling. A narrow gap or an overlap can change much with the method, and these results with it.", "Within 0.3 eV of their top, the valence bands have maxima at a point near k = (0, 0, 0.73) (2 valleys). Here k is in the reciprocal axes of the conventional cell. Valleys with a barrier of under 15 meV between them count as one.", "BoltzTraP2 interpolated the bands from 695 k-points that symmetry leaves distinct, and misses further points in and around the overlap by about 2 meV.", "If the real crystal has a gap, even HSE06 may leave it too narrow or closed, since the structure was relaxed without one, which can move the bonds that set it.", "The undoped crystal's own electrons and holes change the coefficient by 10 μV/K or more up to 10²⁰ per cm³ at 300 K, up to 10²¹ at 600 K and up to 10²¹ at 900 K, and the second set's often at heavier doping and lower temperature too. Those values, of which some even have their sign reversed, hang on the overlap, and on giving electrons and holes the same relaxation time.", "The undoped values hang on the overlap, and the coefficient above all on the assumption that electrons and holes have the same relaxation time. At 600 and 900 K the two sets disagree even in its sign, so the bands alone don't settle it.", "The highest power factor is sought among the dopings of 10¹⁷ to 10²¹ per cm³ that give the coefficient the carriers' own sign, and leave the Fermi level within 0.5 eV of the overlap. At 300, 600 and 900 K it is still rising at one of those limits. At 300, 600 and 900 K its coefficient is under 100 μV/K in size, so the carriers' own conduction of heat would leave a poor thermoelectric.", "The remaining notes are on the crystal's structure and ground state.", "The crystal lies 47 meV per atom above another structure of this formula, a measured one (COD 1528384) in space group Pnma."]}, "run_times": {"this_property": ["r²SCAN+SOC single point with band energies, 8 runs (3 atoms, 1,125 k-points): from 7 s (bands at 13 k-points) to 17 s (bands at 144 k-points) on 4 vCPUs (AMD EPYC), summing to 87 s.", "r²SCAN+SOC single point with band energies (3 atoms, 1,125 k-points, bands at 256 k-points): 7 s on 16 vCPUs (AMD EPYC).", "Gaussian-process model of a hybrid's correction to the bands, 3 runs: 1 to 2 s each on 4 vCPUs (AMD EPYC), summing to 5 s.", "HSE06+SOC single point with band energies, 2 runs (3 atoms, 147 k-points, light settings): 15 min (bands at 20 k-points) and 22 min (bands at 28 k-points) on 16 vCPUs (AMD EPYC).", "BoltzTraP2, band interpolation and Boltzmann transport (3 atoms, 7 bands, 695 irreducible k-points): 69 s on 4 vCPUs (AMD EPYC).", "BoltzTraP2, band interpolation and search for valleys (3 atoms, 7 bands, 695 irreducible k-points): 55 s on 4 vCPUs (AMD EPYC).", "Together these used 10 vCPU-hours."]}}